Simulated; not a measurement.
{"formula": "Ce3O3S2", "space_group": "Pnma", "property": "a calculation that gave no result", "of": {"calculation": "relaxation and ground state"}, "method": {"name": "r²SCAN", "program": "dft"}, "structure": {"cell": {"a": 6.842, "b": 3.966, "c": 21.524}, "sites": [["Ce", "4c", 0.21, 0.25, 0.1883], ["Ce", "4c", 0.2144, 0.25, 0.867], ["Ce", "4c", 0.2774, 0.25, 0.5264], ["O", "4c", 0.1277, 0.25, 0.9751], ["O", "4c", 0.3589, 0.25, 0.628], ["O", "4c", 0.3826, 0.25, 0.3351], ["S", "4c", 0.4955, 0.25, 0.0785], ["S", "4c", 0.4954, 0.25, 0.7708]], "relaxed_in": null, "starting_structure": "a calculated one from the Materials Project"}, "notes_on_the_results": {"notes": ["It was stopped before it finished."]}, "run_times": {"relaxation_and_ground_state": ["The learned potential PET-MAD, first guess at the structure, which DFT may not use (32 atoms): 15 s on 4 vCPUs (AMD EPYC).", "r²SCAN single point, with its SCF unconverged (32 atoms, 18 k-points, spin-polarised): 9.6 min on 4 vCPUs (AMD EPYC).", "r²SCAN single point, with its SCF unconverged, 15 runs (spin-polarised): from 8.9 min to 3.0 h (both of those: 64 atoms, 40 k-points, light settings) on 16 vCPUs, summing to 8.6 h.", "r²SCAN single point, 50 runs: from 1.7 min (32 atoms, 80 k-points, light settings) to 93 min (64 atoms, 40 k-points, spin-polarised, light settings) on 16 vCPUs (AMD EPYC), summing to 35 h.", "r²SCAN single point, 7 runs (spin-polarised): from 30 min (32 atoms, 168 k-points) to 1.7 h (64 atoms, 40 k-points, light settings) on 32 vCPUs, summing to 6.9 h.", "r²SCAN relaxation, with its SCF unconverged, 2 runs (32 atoms, spin-polarised): 6.9 min (80 k-points) and 13 min (168 k-points) on 16 vCPUs (AMD EPYC).", "r²SCAN relaxation, 2 runs (32 atoms, spin-polarised): 90 min (168 k-points, 6 steps) and 93 min (80 k-points, 9 steps) on 32 vCPUs (AMD EPYC).", "Together these used 1017 vCPU-hours."]}}